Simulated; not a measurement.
{"formula": "BaSnO3", "space_group": "Pm-3m", "property": "the gap's shift by zero-point motion and by warming, and its slope", "method": {"name": "the gap with temperature, starting from the crystal as relaxed in r²SCAN", "program": "VASP 6.6.1; our DFT code; the learned potential PET-OMAD", "settings": {"functional": "r2SCAN"}, "run_in": "r²SCAN", "in_general": "Second-order perturbation theory (Allen, Heine and Cardona, non-adiabatic) shifts the ground state's band edges by PBEsol's or r²SCAN's harmonic phonons, corrected for long polar waves. Thermal expansion comes from a learned potential, which relaxes the crystal itself, and its effect from the ground state's method. Anharmonicity, spin–orbit coupling and excitons are omitted. PBE's zero-point shifts mostly lie within 25% of measured ones (Miglio and others, 2020), and slopes are usually too gentle. A run that names no functional takes r²SCAN where the tool allows that for the crystal, and otherwise PBEsol. In our tests on 15 crystals, r²SCAN's zero-point shifts were 40% over measured ones at the median. PBEsol's shifts are ABINIT's or Quantum ESPRESSO 7.5's, with our own pseudopotentials. r²SCAN's are VASP's, from displaced supercells. Our scripts join the sums and work out α, the expansion, supercells' force constants and, outside ABINIT, the longest waves."}, "caution": "Some of these results are doubtful; see the notes after them.", "values": {"zero-point_shift_of_the_gap_with_r²SCAN's_phonons_in_meV": null, "shift_of_the_gap_at_300_K_from_the_static_crystal's_with_r²SCAN's_phonons_in_meV": null, "change_of_the_gap_with_temperature_near_300_K_with_r²SCAN's_phonons_in_meV/K": null, "change_of_the_gap_with_temperature_near_300_K_at_a_fixed_lattice_with_r²SCAN's_phonons_in_meV/K": -0.172, "zero-point_shift_of_the_gap_at_a_fixed_lattice_with_r²SCAN's_phonons_in_meV": -255, "shift_of_the_gap_at_300_K_at_a_fixed_lattice_with_r²SCAN's_phonons_in_meV": -270, "band_gap_at_300_K_with_r²SCAN's_phonons_in_eV": null, "Fröhlich_coupling_α_of_the_more_strongly_coupled_carrier_with_r²SCAN's_phonons": 3.5}, "structure": {"cell": {"a": 4.131}, "sites": [["Ba", "1a", 0, 0, 0], ["Sn", "1b", 0.5, 0.5, 0.5], ["O", "3c", 0, 0.5, 0.5]], "relaxed_in": "r²SCAN", "starting_structure": "a measured one from the Crystallography Open Database"}, "notes_on_the_results": {"notes": ["The gap with temperature, by the non-adiabatic theory of Allen, Heine and Cardona in VASP, with r²SCAN's electrons and harmonic phonons in the ground state's own cell. Between the ground state's band edges this calculation has a gap of 1.59 eV.", "At a fixed lattice, zero-point motion moves the valence edge (at R) by +205 meV and the conduction edge (at Γ) by −50, and so the gap by −255. At 300 K these are +249, −20 and −270 meV.", "For comparison, the long-range field of polar phonons alone would bind a hole by 205 meV (α = 3.5, with ⟨√m⟩² = 1.7 electron masses), and an electron by 71 meV (α = 1.2, with ⟨√m⟩² = 0.2 electron masses). That is Fröhlich's αħω, with ε∞ = 4.3, ε₀ = 18.5 and a mean polar phonon of 58 meV. The Born charges and ε∞ are by perturbation theory in our DFT code, with r²SCAN.", "The phonons' mean energy is 36 meV. The atoms' root mean square displacements along one axis at 0 and 300 K are, in pm: O 6.1 and 9.2; Sn 2.8 and 5.0; Ba 3.5 and 7.3.", "The thermal expansion is left out, since in the learned potential PET-OMAD, which relaxes the structure in place of DFT, some modes change so steeply with strain that the approximation fails by 300 K, as it does near a soft mode or in a very anharmonic crystal. Taken at face value it gives a mean linear coefficient of 15.9 × 10⁻⁶/K.", "Without the expansion there are no totals. At a fixed lattice, the gap changes by −0.172 meV/K near 300 K.", "The phonons were calculated in one supercell, of 80 atoms and with one wave vector for its electrons, and interpolated to a mesh of 20×20×20, with a correction for longer polar waves. Halving that mesh moves the shifts at 0 and 300 K by 31 and 26 meV, and the slope by 0.02 meV/K. The sum's broadening, of 20 meV, makes the polar phonons' part of the slope a tenth or two too steep."]}, "run_times": {"this_calculation": ["Our DFT code, r²SCAN single point (5 atoms, 256 k-points): 3 s on 4 vCPUs (Intel Xeon).", "Our DFT code, r²SCAN DFPT permittivity and Born charges with their ground state (5 atoms, 256 k-points, 256-point k-mesh for the field's response in a reduced basis): 2.1 min on 4 vCPUs (Intel Xeon).", "The learned potential PET-OMAD, relaxation, and quasi-harmonic phonons in supercells (5-atom unit cell): 29 s on 4 vCPUs (AMD EPYC)."]}}